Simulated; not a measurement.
{"formula": "RbPtIrO6", "space_group": "P312", "property": "electric field gradients and quadrupole couplings", "method": {"name": "r²SCAN", "program": "dft", "known_error": "These runs use's own PAW data, which differ from the ground state's."}, "notes": ["The gradients are for atoms at rest. Vzz is the tensor's principal value of largest size. A coupling is the size of eQVzz/h, for the isotope's tabulated quadrupole moment Q (Stone, IAEA, INDC(NDS)-0833, 2021).", "Spin–orbit coupling is left out, which can move the gradients at and beside Pt and Ir. In our tests it moved some heavy elements' by next to nothing, and Bi's in Bi₂Se₃ by over half.", "The remaining notes are on the crystal's structure and ground state.", "With spin–orbit coupling a gap in r²SCAN is usually too narrow, so it needn't be nearer the real one than the gap without."], "caution": "The crystal's structure or ground state is in some doubt; see the notes after the results.", "values": {"sites": {"Rb": {"Vzz_1e21_V_per_m2": -2.33, "asymmetry": 0.0, "isotope": "87Rb", "quadrupole_coupling_size_MHz": 7.52, "highest_NQR_line_MHz": 3.76}, "Pt": {"Vzz_1e21_V_per_m2": null}, "Ir": {"Vzz_1e21_V_per_m2": -43.4, "asymmetry": 0.0, "Vzz_axis": "along c", "isotope": "191Ir", "quadrupole_coupling_size_MHz": 856, "highest_NQR_line_MHz": 428}, "O": {"Vzz_1e21_V_per_m2": -8.58, "asymmetry": 0.54, "isotope": "17O", "quadrupole_coupling_size_MHz": 5.31, "highest_NQR_line_MHz": 1.52}}}, "structure": {"cell": {"a": 5.273, "c": 6.154}, "sites": [["Rb", "1a", 0, 0, 0], ["Pt", "1d", "1/3", "2/3", 0.5], ["Ir", "1f", "2/3", "1/3", 0.5], ["O", "6l", 0.3994, 0.0073, 0.6748]], "relaxed_in": "r²SCAN", "starting_structure": "a calculated one from the Alexandria database"}, "ground_state": {"method": "r²SCAN", "program": "dft", "energy_above_hull_meV_per_atom": 43, "magnetic_order": "none"}, "notes_on_the_results": {"notes": ["In 10²¹ V/m², Vzz comes out as −2.98 (asymmetry 0.00) at Pt. That isn't given as a value, since it's what is left of large parts that cancel, on which our codes have disagreed.", "By Löwdin's projections in the DFT code, Ir's d orbitals hold 6.63 electrons, and dxy + dx²−y² − (dxz + dyz)/2 − dz² is −0.45, with z along the axis of Vzz. These counts move charge from anions to cations, so they compare only between sites with like neighbours, and to about 0.03 electron. A positive imbalance makes Vzz more positive, but uneven p orbitals, which aren't counted, often outweigh it.", "The gradient at Ir is less sure than the known error says.", "The remaining notes are on the crystal's structure and ground state.", "In r²SCAN, a gap as narrow as this crystal's is often half the real one, or less.", "Spin–orbit coupling takes the ground state's density of states at the Fermi level from 0.00 to 0.07 per eV per atom."]}, "run_times": {"this_property": ["r²SCAN single point with electric field gradients (9 atoms, 294 k-points): 25 s on 4 vCPUs (Intel Xeon).", "r²SCAN single point (9 atoms, 294 k-points): 22 s on 4 vCPUs (Intel Xeon).", "Together these used 3.1 vCPU-minutes."]}}